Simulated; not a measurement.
{"formula": "CrP2O8", "space_group": "C2/c", "property": "magnetic ground state among collinear orders", "method": {"name": "r²SCAN", "program": "dft", "known_error": "On insulators without a U in our tests, it told rightly whether a magnet has a net moment or is an antiferromagnet in 124 of 135, missed measured ordered moments by 0.4 μB on average, and gave an order to 9 of 22 that really have none. Its competing phases and elements may have used one too. Put on one zero, their energies agreed within 0.13 meV per atom in nine of ten, but about one magnetic run in fifty ended in another state."}, "notes": ["The moments are spins alone, and a site's is that within a sphere whose radius is about 0.4 of its atom's shortest bond.", "A label such as O1 counts that element's sites, in the structure's order."], "caution": "Some of these results are doubtful; see the notes after them.", "structure": {"cell": {"a": 8.979, "b": 4.853, "c": 13.502, "beta": 106.74}, "sites": [["Cr", "4a", 0, 0, 0], ["P", "8f", 0.1267, 0.4645, 0.3896], ["O", "8f", 0.0302, 0.2052, 0.39], ["O", "8f", 0.0868, 0.3114, 0.9551], ["O", "8f", 0.0854, 0.4318, 0.7707], ["O", "8f", 0.2028, 0.0998, 0.5876]], "relaxed_in": "r²SCAN", "starting_structure": "a calculated one from the Alexandria database"}, "values": {"magnetic_order": "ferromagnetic", "kind_of_order_is_decided_in_this_method": false, "net_moment_μB_per_formula_unit": 2.0, "magnetisation_T": 0.17, "site_moments_μB": {"Cr": 1.75, "O1": -0.04}, "list_of_orders": [{"order": "parallel spins", "energy_meV_per_magnetic_atom": 0}, {"order": "spins opposed in none of the Cr–Cr pairs at 4.85 Å, none at 5.10 Å and half at 6.75 Å", "energy_meV_per_magnetic_atom": 0.3}, {"order": "spins opposed in none of the Cr–Cr pairs at 4.85 Å, none at 5.10 Å and all at 6.75 Å", "energy_meV_per_magnetic_atom": 0.5}, {"order": "spins opposed in none of the Cr–Cr pairs at 4.85 Å, half at 5.10 Å and none at 6.75 Å", "energy_meV_per_magnetic_atom": 4.5}, {"order": "spins opposed in all of the Cr–Cr pairs at 4.85 Å, half at 5.10 Å and half at 6.75 Å", "energy_meV_per_magnetic_atom": 24}]}, "ground_state": {"method": "r²SCAN", "program": "dft", "energy_above_hull_meV_per_atom": 139}, "notes_on_the_results": {"notes": ["By their coarse meshes of k-points, the list's energies can be several meV off.", "The magnetic order is undecided, since the lowest states are too close to rank with confidence. One of them has opposed spins and no net moment, and the values are for another.", "This is the lowest state found from 17 collinear starts. The list's distances and energies, per Cr, are from rougher runs with fewer k-points, on the structure relaxed from parallel spins. With the full k-points, and relaxed only where that promised a gain, the best other state of short period lies 0.5 meV per Cr higher. An order that turns over less often, as with two layers up and two down, lies closer to parallel spins, at +0.3 meV per Cr with the full k-points, but isn't counted as the best other state. The list leaves out further states, from +8.7 up.", "Without a U, the gap in r²SCAN of a compound with moments on an open d shell can be several times too narrow."]}}